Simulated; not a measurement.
{"formula": "La3YO6", "space_group": "Ia-3", "property": "point defect", "of": {"defect": "interstitial La"}, "method": {"name": "HSE06 supercell at one k-point, with the atoms relaxed from where r²SCAN left them after a search in PBEsol, and corrected for its size", "program": "VASP 6.6.1, with our DFT code for the band gap and the permittivities, and pydefect 0.10.1 for the correction", "known_error": "This sort of defect wasn't checked systematically, but donors' levels deeper than 0.1 eV were 0.3 eV from measured ones on average, and anion vacancies' 0.5 eV; those tests had no relaxation in the hybrid."}, "notes": ["Where La has a partly filled d or f shell, its levels are less sure, since its starting structures and spins come from semilocal functionals, and a hybrid too can misplace such a shell. Much of the conduction-band bottom lies on La, whose 4f levels r²SCAN misplaces, so the defect's levels are less sure than usual.", "Each charge's spin was chosen at a k-point that splits degenerate levels, and in PBEsol unless another came close there, so a higher one may be the true one. Only its likeliest places were calculated, so a lower one may have been missed. Only the nearest neighbours are listed, so longer bonds may be left out.", "The remaining notes are on the crystal's structure and ground state.", "The gap in r²SCAN is typically 20 to 30% too narrow, by our tests."], "caution": "Some of these results are doubtful; see the notes after them.", "structure": {"cell": {"a": 11.192}, "sites": [["La", "24d", 0.2815, 0, 0.25], ["Y", "8a", 0, 0, 0], ["O", "48e", 0.0954, 0.1343, 0.6266]], "relaxed_in": "r²SCAN", "starting_structure": "an ordered model of a disordered alloy, made by putting other elements into a structure from the Materials Project or the Crystallography Open Database and relaxing it with the learned potential PET-OMat"}, "values": {"host_band_gap_eV": 4.53, "stable_charges": [3, 2, 0], "further_charges_may_be_stable": true, "transition_levels": [{"charges": "+3/+2", "above_valence_band_eV": 3.46, "below_conduction_band_eV": 1.08}, {"charges": "+2/0", "above_valence_band_eV": 4.01, "below_conduction_band_eV": 0.52}], "capture_of_a_carrier": {"charge_before": 2, "captures": "hole", "zero_phonon_line_eV": 3.46, "relaxation_energy_eV": 0.91, "mean_phonon_energy_meV": 47, "huang_rhys_factor": 19.6, "classical_barrier_to_nonradiative_capture_eV": 1.77, "emission_peak_if_radiative_eV": 2.54, "emission_width_at_300_K_eV": 0.57}}, "ground_state": {"method": "r²SCAN", "program": "our DFT code", "energy_above_hull_meV_per_atom": 23, "magnetic_order": "none"}, "notes_on_the_results": {"notes": ["Charges from +3 to −1 were calculated, in a supercell of 80 atoms whose images lie 11.2 Å apart. There, at one mean-value k-point, away from Γ, VASP relaxed 24 defect structures with PBEsol, and then, with r²SCAN, the best at each charge that the defect held. A relaxation stops, often at its first step in the second functional, once it is predicted to gain under 4 meV more in the first or 8 meV in the second, and that gain is counted. One that runs out of steps may have up to 50 meV left. The size correction (after Kumagai and Oba) uses a static permittivity of 16.4.", "VASP then relaxed the perfect cell and six of the defect's structures in HSE06, on the same lattice. The perfect cell's atoms moved by up to 0.01 Å, which gained 0.02 eV, and the defect's structures were given the same moves beforehand. The valence-band top is the perfect cell's highest level, moved by r²SCAN's step from its k-point to the true top. The gap of 4.53 eV is HSE06's by our DFT code on r²SCAN's structure, plus the 0.01 eV by which relaxing widened it at the cell's k-point.", "With r²SCAN, VASP also ran the states that are stable or nearly so in a larger supercell, of 160 atoms whose images lie 15.8 Å apart, but not every run there finished and came to rest. So they all keep the first cell's energies.", "As the Fermi level rises through the gap, the defect's charge goes from +3 to +2, then 0. (+3/+2) lies 3.46 eV above the valence-band top and 1.08 eV below the conduction-band bottom. (+2/0) lies 4.01 eV above the valence-band top and 0.52 eV below the conduction-band bottom. It takes more than one electron at once, but there the charge +1 lies 0.06 eV higher, so near that a negative U isn't shown. No negative state was found to be stable in the gap.", "Counting from the valence-band top, the study from r²SCAN's energies, in HSE06's gap of 4.52 eV on r²SCAN's structure, has (+3/+2) at 3.23 eV; (+2/0) unsettled at 3.98 eV. That study's energy at a charge of +2 isn't plain r²SCAN's, whose self-interaction tends to spread a carrier. The trapped electron's energy is taken from its orbital, as calculated in the same structure without that carrier. Not all of that study's levels are settled.", "At a charge of +3, it has 6 O at 2.33 to 2.54 Å. At a charge of +2, with one unpaired electron and 55% of the atoms' spin on one Y, it has 6 O at 2.31 to 2.62 Å, and one Y atom has moved 0.8 Å away from it. At a charge of 0, with three unpaired electrons, it has 6 O at 2.27 to 2.61 Å.", "The defect's own relaxation in HSE06 gained 0.04 eV at +3, 0.03 eV at +2, 0.04 eV at +1, 0.03 eV at 0 and 0.01 eV at −1. With self-interaction taken out, the study in r²SCAN traps an electron 1.29 eV from the conduction-band bottom, at a charge of +2. Methods can differ by half an eV or more on such a carrier, even on one structure.", "At a charge of +2 the defect can capture a hole from the valence-band top, which frees 3.46 eV. The atoms then move, by 3.7 amu^½ Å in mass-weighted distance, and give 0.91 eV to phonons, so the emission peaks at 2.54 eV. Of that relaxation, 0.21 eV is the correction for the cell's size, mostly for the ions' polarisation beyond it. The motion and its forces are only those within the cell. By the forces that set off that motion, the phonons' mean energy is 47 meV, and so the Huang–Rhys factor is 20. That makes the band 0.49 eV wide at half its height in the cold, and 0.57 eV at 300 K. The two states' parabolas cross 1.8 eV up, which is the classical barrier to capture without light. Any error in HSE06's gap passes into these energies. Stiff modes rule the phonons' mean energy, so the Huang–Rhys factor is a lower bound. In our one test, HSE06 put the emission of C in GaN 0.6 eV too low.", "HSE06 often makes so wide a gap too narrow, by a few tenths of an eV or, in the widest, by over 2 eV, so levels may lie further from one edge or both than is given, and one just inside the true gap may be missed.", "The remaining notes are on the crystal's structure and ground state.", "Another structure of this formula, one built by analogy in space group R-3, lies 20 meV per atom below the crystal."]}, "run_times": {"this_property": ["Our DFT code, r²SCAN single point (40 atoms, 3×3×3 k-mesh): 16 s on 4 vCPUs (AMD EPYC).", "Our DFT code, HSE06 single point with band energies (40 atoms, 2×2×2 k-mesh, bands at 1 k-point): 2.9 min on 16 vCPUs (AMD EPYC).", "Our DFT code, r²SCAN single point with band energies (40 atoms, 3×3×3 k-mesh, bands at 4 k-points): 8 s on 16 vCPUs (AMD EPYC).", "Our DFT code, r²SCAN DFPT Γ-point phonons, permittivity and Born charges with their ground state (40 atoms, 3×3×3 k-mesh, further k-points of its own for the field's response): 2.1 min on 16 vCPUs (AMD EPYC).", "pydefect, finite-size charge corrections, 40 runs: 2 to 6 s each on 4 vCPUs, summing to 2.0 min.", "Its runs, timed or not, include those on the perfect crystal, and the semilocal search for the defect's structures."]}}